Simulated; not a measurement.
{"material": "GaN with Sr on 16.7% of the cation sites and Si on 16.7% of the cation sites, stress-free", "series": ["GaN with 8 X on cation sites and 8 Si on cation sites, in a cell of 48 formula units, stress-free: the element X changes", "GaN with 8 Sr on cation sites and 8 X on cation sites, in a cell of 48 formula units, stress-free: the element X changes", "GaN with n Sr on cation sites and n Si on cation sites, in a cell of 48 formula units, stress-free: the number n changes"], "method": "Plane-wave PAW DFT in our DFT code, with static nuclei, in a neutral periodic cell of 48 formula units, Ga32Sr8Si8N48. Structures were searched with the learned potential PET-MAD, which also proposed the steps, and relaxed on r²SCAN+rVV10's forces at the k-point (¼, ¼, ¼). Values in r²SCAN, PBEsol and LDA are each relaxed again in that functional, on its own lattice, and HSE06's are single points on the r²SCAN+rVV10 structures. Energies, gaps and charges are taken on four k-points that include Γ, after a search for lower electronic states, which also tries spin in the main method, and in the others if the gap is narrow. A gap is between the last filled and the first empty level there, a defect's included. The smooth cutoff is centred at 570 eV, or 510 eV in HSE06. The cell's size and c/a are free, and it keeps its hexagonal or cubic shape. The cations are in one fixed quasi-random arrangement. Coordinations are Hoppe's effective ones, with their weighted bond lengths. Rock salt and zinc blende have a quasi-random arrangement of their own. Two cells' levels are lined up by the mean electrostatic potential at their N atoms. There is no vibrational, surface or interface energy.", "known_errors": ["The checks against measurements give mean differences, for r²SCAN+rVV10 unless another method is named. Our marks were set beforehand. A value's is in brackets, and changes between compositions or stresses have to be within 50% of their size, with 80% going the right way.", "The lattice constant a, against AlScN and GaScN films: 0.8% off on 13 values (mark 1%); the changes are 31% off; 9 of 9 go the right way. This met our marks.", "The ratio c/a, against AlScN, AlBN, GaScN and ZnMgO films: 0.9% off on 20 values (mark 1.5%); the changes are 33% off; 12 of 12 go the right way. This met our marks.", "The HSE06 gap, against AlScN, AlBN, AlYN and ZnMgO films: 12% off on 13 values (mark 10%); the changes are 39% off; 7 of 8 go the right way. This missed our marks.", "The dopant's share past which rock salt is lower than wurtzite, against where it first appears in films: 33% off on 4 values (mark 25%). This missed our marks. It's 49% against 35 to 40% in AlScN, 37% against 58% in ZnMgO, and 19% against 30% in AlCrN.", "Other dopants weren't checked, nor the effects of vacancies or strain.", "VASP's r²SCAN+rVV10 differs by 1% on 7 energies (of 339 meV per formula unit on average).", "In undoped crystals, on 33 energies (of 350 meV per formula unit on average), the differences from the RPA are 3% for r²SCAN+rVV10, 5% for r²SCAN, 9% for PBEsol, 6% for LDA and 4% for HSE06.", "A doped cell's stress-free phases are searched twice, the second time harder. So a lower form may remain.", "Another quasi-random arrangement of the dopants changed 36 energies between phases by 5% on average, and 27 meV per formula unit at most."], "phases": {"wurtzite": {"search": "PET-MAD relaxed 27 starts, of which 0 kept this phase, and r²SCAN+rVV10 refined 2.", "not_found": "In r²SCAN+rVV10 it had 1 of its 24 columns turn over. It ended with a mean buckling of 0.63 Å, 0 columns flat, and its atoms 0.26 Å rms sideways from their sites. That end lies at -51.2 meV per formula unit from the zinc blende phase."}, "rock salt": {"search": "PET-MAD relaxed 27 starts, of which 0 kept this phase, and r²SCAN+rVV10 refined 2.", "not_found": "In r²SCAN+rVV10 it distorted past our own limit of 0.40 Å rms. It ended 0.79 Å rms from that lattice's sites. That end lies at +393.7 meV per formula unit from the zinc blende phase."}, "zinc blende": {"search": "PET-MAD relaxed 51 starts, of which 51 kept this phase, and r²SCAN+rVV10 refined 2.", "r²SCAN+rVV10": {"a_A": 4.601, "volume_per_cation_site_A3": 24.35, "by_element": {"Ga": {"coordination": 3.8, "bond_A": 1.955, "bader_charge_e": 1.61}, "Si": {"coordination": 3.8, "bond_A": 1.78, "bader_charge_e": 3.11}, "Sr": {"coordination": 4.0, "bond_A": 2.375, "bader_charge_e": 1.44}, "N": {"coordination": 3.2, "bond_A": 1.906, "bader_charge_e": -1.83}}}, "r²SCAN": {"a_A": 4.613}, "PBEsol": {"a_A": 4.606}, "LDA": {"a_A": 4.562}, "gap_eV": {"r²SCAN+rVV10": 1.28, "r²SCAN": 1.3, "PBEsol": 0.89, "LDA": 1.04, "HSE06": 2.14}}}, "r²SCAN+rVV10_structure_of_the_wurtzite_start's_end": {"cell_A": [[9.781, 0.0, 0.0], [0.0, 11.294, 0.0], [0.0, 0.0, 10.614]], "fractional_positions": {"Ga": "0.9953 0.0002 0.9985; 0.1766 0.2487 0.0034; 0.0026 0.1492 0.2460; 0.9997 0.9952 0.5001; 0.1644 0.2522 0.4945; 0.9981 0.1706 0.7483; 0.1669 0.4237 0.6830; 0.9825 0.6657 0.2518; 0.1615 0.9077 0.2508; 0.9917 0.5044 0.4982; 0.0006 0.6626 0.7470; 0.1481 0.9013 0.7497; 0.3385 0.1548 0.2491; 0.5003 0.4231 0.2474; 0.5010 0.2628 0.4917; 0.3217 0.5035 0.0317; 0.4980 0.7255 0.0068; 0.5130 0.9121 0.2615; 0.5249 0.7525 0.4987; 0.5187 0.9007 0.7542; 0.8419 0.2631 0.9952; 0.6731 0.1690 0.2575; 0.6707 0.0059 0.5048; 0.8382 0.2488 0.4969; 0.6686 0.1823 0.7397; 0.8435 0.4175 0.7461; 0.6738 0.4956 0.0125; 0.8258 0.9136 0.2661; 0.6672 0.4987 0.4980; 0.8339 0.7533 0.5113; 0.6780 0.6597 0.7437; 0.8370 0.9318 0.7444", "Sr": "0.1523 0.3936 0.2468; 0.3238 0.9852 0.9918; 0.3307 0.9960 0.4998; 0.3335 0.1585 0.7456; 0.5048 0.4265 0.7785; 0.3352 0.6962 0.7586; 0.6442 0.0323 0.9950; 0.8217 0.7632 0.9819", "Si": "0.0030 0.4975 0.0061; 0.1597 0.7304 0.0098; 0.1439 0.7453 0.4917; 0.5029 0.2730 0.0193; 0.3323 0.6639 0.2577; 0.3271 0.5063 0.4939; 0.8294 0.4222 0.2468; 0.6680 0.6635 0.2642", "N": "0.9911 0.9841 0.1876; 0.1689 0.1953 0.1729; 0.0016 0.1626 0.4305; 0.1693 0.4302 0.4680; 0.0086 0.0076 0.6823; 0.1396 0.2611 0.6723; 0.0108 0.1713 0.9355; 0.1542 0.4190 0.9936; 0.9558 0.5100 0.1724; 0.1682 0.7347 0.1868; 0.9978 0.6654 0.4363; 0.1343 0.8841 0.4277; 0.9969 0.5048 0.6827; 0.1292 0.7535 0.6517; 0.0323 0.6379 0.9436; 0.1235 0.8665 0.9411; 0.3389 0.9821 0.2272; 0.5096 0.2493 0.1898; 0.3328 0.2019 0.4231; 0.4871 0.4380 0.4359; 0.3308 0.9469 0.7294; 0.5210 0.2516 0.6621; 0.3632 0.2046 0.9612; 0.4939 0.4238 0.0145; 0.3430 0.5209 0.2139; 0.5039 0.7289 0.2120; 0.3062 0.6653 0.4291; 0.5337 0.9042 0.4367; 0.3277 0.5093 0.6531; 0.5442 0.7526 0.6687; 0.3156 0.6647 0.9837; 0.5209 0.8691 0.9315; 0.6728 0.0035 0.2146; 0.8369 0.2714 0.1888; 0.6720 0.1741 0.4372; 0.8385 0.4160 0.4160; 0.6665 0.0104 0.6914; 0.8391 0.2543 0.6838; 0.6555 0.2387 0.9296; 0.8555 0.4299 0.9401; 0.6795 0.5083 0.2082; 0.8090 0.7452 0.2165; 0.6750 0.6595 0.4294; 0.8343 0.9168 0.4520; 0.7021 0.5074 0.6706; 0.8403 0.7553 0.7023; 0.6319 0.6297 0.9202; 0.8406 0.9593 0.9153"}}, "run_times": ["one phase's search with PET-MAD, and its r²SCAN+rVV10 relaxations in our DFT code, 6 runs (96 atoms): 145 to 897 s each on 8 vCPUs (AMD EPYC 9755, Intel Xeon).", "r²SCAN+rVV10 single points in our DFT code, with a search for lower electronic states and Bader charges (96 atoms): 335 s on 8 vCPUs (AMD EPYC 9755).", "the phases, bands and saddle relaxed again in r²SCAN, in our DFT code, with steps from PET-MAD (96 atoms): 54 s on 8 vCPUs (AMD EPYC 9755).", "r²SCAN single points in our DFT code, with a search for lower electronic states (96 atoms): 36 s on 8 vCPUs (AMD EPYC 9755).", "the phases, bands and saddle relaxed again in PBEsol, in our DFT code, with steps from PET-MAD (96 atoms): 63 s on 8 vCPUs (AMD EPYC 9755).", "PBEsol single points in our DFT code, with a search for lower electronic states (96 atoms): 24 s on 8 vCPUs (AMD EPYC 9755).", "the phases, bands and saddle relaxed again in LDA, in our DFT code, with steps from PET-MAD (96 atoms): 54 s on 8 vCPUs (AMD EPYC 9755).", "LDA single points in our DFT code, with a search for lower electronic states (96 atoms): 19 s on 8 vCPUs (AMD EPYC 9755).", "HSE06 single points in our DFT code, with a search for lower electronic states (96 atoms): 28 s on one H100."]}